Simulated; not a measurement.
{"formula": "Cu3Ga3Te4Se2", "space_group": "C2", "property": "orbital make-up of the electronic states", "method": {"name": "r²SCAN+rVV10, with Löwdin's projections of the states", "program": "our DFT code", "known_error": "In our tests on 61 crystals, our DFT code and VASP agreed within 0.05 eV on a centre and 1 point on a share nine times in ten, but another choice of orbitals often changes a share by 10 to 60% of itself, and typically moves a centre by 0.1 eV, or by 0.3 for an early metal's d and 0.7 for a metal's p."}, "notes": ["Our DFT code projects the states on free atoms' orbitals, made orthogonal by Löwdin's method, and our own script averages over energy, so counts and shares are approximate.", "A shell's centre is the mean energy of the middle 80% of its filled states, over all its element's atoms, and its marks are the means around their 10% and 90% points. Its count includes its share of the bonds, so a formally empty shell has one too.", "Energies are from the valence-band top, and states are counted down to −12 eV, or −17 for Ga 4s, Ga 4p, Te 5s, Te 5p and Se 4p. A shell may have gaps between its marks, so its centre is a mean and needn't be a level. Weight in a distant band can pull a mark far out, and the centre too.", "The shares of the highest filled and the lowest empty state are means over any states that are degenerate with them. Those within 0.3 eV can differ, since a flatter band nearby can outweigh that state.", "The rest of the states lies in shells that aren't named, such as most elements' outer s, or in no orbital, as between the atoms. Most metals' empty p shells aren't projected on, so their neighbours' counts and shares take in part of that weight.", "These states are calculated without spin–orbit coupling, which would split Se 4p and Te 5p.", "The remaining notes are on the crystal's structure and ground state.", "r²SCAN+rVV10 puts Cu's and Ag's filled d levels too high, so such a compound's gap is typically 0.6 to 1.1 eV too narrow, and can close.", "With spin–orbit coupling a gap in r²SCAN+rVV10 is usually too narrow, so it needn't be nearer the real one than the gap without."], "caution": "The crystal's structure or ground state is in some doubt; see the notes after the results.", "structure": {"cell": {"a": 35.382, "b": 5.875, "c": 5.86, "beta": 99.27}, "sites": [["Cu", "4c", 0.0363, 0, 0.2854], ["Cu", "4c", 0.1253, 0.5145, 0.3844], ["Cu", "4c", 0.2057, 0.5201, 0.9399], ["Ga", "4c", 0.0385, 0.498, 0.7887], ["Ga", "4c", 0.1246, 0.9961, 0.865], ["Ga", "4c", 0.2066, 0.9907, 0.4686], ["Te", "4c", 0.0812, 0.2501, 0.5629], ["Te", "4c", 0.0811, 0.7529, 0.0913], ["Te", "4c", 0.1663, 0.2633, 0.1652], ["Te", "4c", 0.2499, 0.2538, 0.7637], ["Se", "2a", 0, 0.2501, 0], ["Se", "2b", 0, 0.7478, 0.5], ["Se", "4c", 0.1649, 0.7494, 0.6637]], "relaxed_in": "r²SCAN+rVV10", "starting_structure": "a calculated one from the Materials Project"}, "values": {"filled_shells": {"Cu 3d": {"electrons_per_atom": 9.8, "centre_eV": -2.26, "lower_mark_eV": -3.6, "upper_mark_eV": -1.1}, "Ga 4s": {"electrons_per_atom": 1.1, "centre_eV": -7.57, "lower_mark_eV": -13.0, "upper_mark_eV": -3.7}, "Ga 4p": {"electrons_per_atom": 1.8, "centre_eV": null, "lower_mark_eV": null, "upper_mark_eV": -1.7}, "Te 5s": {"electrons_per_atom": 1.7, "centre_eV": -11.84, "lower_mark_eV": -12.6, "upper_mark_eV": -7.5}, "Te 5p": {"electrons_per_atom": 4.4, "centre_eV": -3.38, "lower_mark_eV": -6.1, "upper_mark_eV": -0.9}, "Se 4p": {"electrons_per_atom": 4.6, "centre_eV": -3.99, "lower_mark_eV": -6.5, "upper_mark_eV": -1.3}}, "shares_within_0.3_eV_of_the_valence_band_top_percent": {"Te 5p": 44, "Cu 3d": 33, "Se 4p": 17, "Ga 4p": 2, "Te 5s": 1, "the rest": 3}, "shares_within_0.3_eV_of_the_conduction_band_bottom_percent": {"Ga 4s": 29, "Te 5p": 19, "Ga 4p": 10, "Se 4p": 8, "Te 5s": 6, "Cu 3d": 4, "the rest": 25}, "shares_of_the_highest_filled_state_percent": {"Te 5p": 40, "Cu 3d": 33, "Se 4p": 23, "Ga 4p": 1, "the rest": 2}, "shares_of_the_lowest_empty_state_percent": {"Ga 4s": 31, "Te 5s": 14, "Te 5p": 9, "Ga 4p": 6, "Se 4p": 6, "Cu 3d": 1, "the rest": 34}}, "ground_state": {"method": "r²SCAN+rVV10", "program": "our DFT code", "energy_above_hull_meV_per_atom": 17, "magnetic_order": "none"}, "notes_on_the_results": {"notes": ["Part of Ga 4p lies far down, among the s bands, which pull its lower mark down to −12.8 eV, and can pull its centre too, which comes out at −5.57 eV, so neither is given as a value.", "The remaining notes are on the crystal's structure and ground state.", "The ground state's band edges weren't searched for again with spin–orbit coupling, so its gap with that may be too wide."]}, "run_times": {"this_property": ["Our DFT code, r²SCAN+rVV10 single point with density of states (24 atoms, 5×5×5 k-mesh, 10×10×10 k-mesh for the density of states): 16 min on 16 vCPUs (AMD EPYC)."]}}